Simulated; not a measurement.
{"formula": "Bi2Ge3Te6", "space_group": "R3m", "property": "Seebeck coefficient against doping and temperature", "of": {"carriers": "electrons"}, "method": {"name": "Boltzmann equation at a constant relaxation time, on HSE06's bands with spin–orbit coupling, as our own script fitted them to its levels and r²SCAN's", "program": "The DFT code and BoltzTraP2 26.3.1", "known_error": "In our tests on five undoped semimetals at 300 K, it had the wrong sign in two, and missed the measured coefficients by 8 to 79 μV/K, while it gave another, Fe₂VAl, a false gap of about 1 eV. In later tests with the DFT code on ScAs and WSi₂, whose bands overlap by over 1 eV, it had the right signs, and missed their small coefficients by up to 7 μV/K. In our tests on 16 doped crystals with gaps under 1 eV in r²SCAN, it missed 66 measured coefficients by 20 μV/K in the median, and nine in ten by under 70. Our checks add no k-points between the lines that a note describes, so a value can occasionally be off by several times what they show, above all where many bands cross near an edge, as in a supercell."}, "notes": ["Each mass is that of one parabolic band with as many electrons and the same conductivity or Seebeck coefficient. Those are of the electrons alone, and count the undoped crystal's own among them.", "The values without an axis are for grains of all orientations side by side.", "While one sign of carrier conducts, the coefficient depends on how the relaxation time changes with energy, and not on its length. The second set of values has scattering in proportion to the density of states, which in doped crystals missed measurements by more, nearly always falling short, and sometimes had the wrong sign. Among undoped semimetals it had the measured sign in CoSi, NbP, NbAs, TaAs and ScAs, but on r²SCAN's bands not in Fe₂VAl.", "Doping only moves the Fermi level in the static crystal's bands, which is crude at 10²¹ per cm³. Phonon drag and polarons are left out, and whether the crystal can be so doped or so heated isn't calculated.", "The remaining notes are on the crystal's structure and ground state.", "A real form can lie above another if it is made at high pressure or temperature. DFT can also misrank two forms, as r²SCAN puts rutile above anatase, and hcp Co above bcc."], "caution": "Some of these results are doubtful; see the notes after them.", "values": {"net_doping_per_cm3": [1e+18, 1e+19, 1e+20, 1e+21], "seebeck_coefficient_microvolt_per_K": {"300 K": [-13, -26, -95, -36], "600 K": [-22, -27, -67, -62], "900 K": [-22, -25, -44, -71]}, "seebeck_coefficient_with_scattering_by_density_of_states_microvolt_per_K": {"300 K": [14, 12, -1, -8], "600 K": [22, 22, 18, -5], "900 K": [30, 29, 27, 4]}, "seebeck_coefficient_by_axis_microvolt_per_K": {"a": {"300 K": [3, -11, -95, -41], "600 K": [-13, -18, -62, -68], "900 K": [-16, -18, -39, -75]}, "c": {"300 K": [-78, -87, -94, -10], "600 K": [-64, -67, -88, -36], "900 K": [-54, -55, -67, null]}}, "conductivity_over_relaxation_time_1e18_per_ohm_m_s": {"300 K": [9.0, 9.1, 14, 53], "600 K": [16, 16, 17, 47], "900 K": [22, 22, 23, 42]}, "conductivity_over_relaxation_time_by_axis_1e18_per_ohm_m_s": {"a": {"300 K": [11, 11, 15, 66], "600 K": [20, 20, 21, 58], "900 K": [27, 27, 28, 52]}, "c": {"300 K": [5.4, 5.7, 11, 28], "600 K": [8.6, 8.7, 10, 24], "900 K": [11, 11, 12, 21]}}, "undoped_seebeck_coefficient_microvolt_per_K": {"300 K": -12, "600 K": -22, "900 K": -22}, "undoped_seebeck_coefficient_with_scattering_by_density_of_states_microvolt_per_K": {"300 K": 14, "600 K": 22, "900 K": 30}, "undoped_seebeck_coefficient_by_axis_microvolt_per_K": {"a": {"300 K": 5, "600 K": -13, "900 K": -16}, "c": {"300 K": -77, "600 K": -64, "900 K": -54}}, "undoped_conductivity_over_relaxation_time_1e18_per_ohm_m_s": {"300 K": 9.0, "600 K": 16, "900 K": 22}, "undoped_conductivity_over_relaxation_time_by_axis_1e18_per_ohm_m_s": {"a": {"300 K": 11, "600 K": 20, "900 K": 27}, "c": {"300 K": 5.3, "600 K": 8.6, "900 K": 11}}, "undoped_carriers_of_each_sign_per_cm3": {"300 K": 2.9e+19, "600 K": 8.7e+19, "900 K": 1.7e+20}, "fermi_level_above_the_conduction_band_bottom_eV": {"300 K": [0.03, 0.03, 0.08, 0.21], "600 K": [0.01, 0.02, 0.05, 0.2], "900 K": [-0.01, 0.0, 0.02, 0.18]}, "conductivity_mass_in_electron_masses": {"300 K": [0.21, 0.21, 0.24, 0.53], "600 K": [0.34, 0.34, 0.37, 0.61], "900 K": [0.49, 0.5, 0.51, 0.72]}, "seebeck_mass_in_electron_masses": {"300 K": [1.0, 1.0, 1.2, 1.2], "600 K": [1.3, 1.3, 1.3, 1.2], "900 K": [1.2, 1.2, 1.2, 1.1]}, "highest_power_factor_over_relaxation_time_1e10_W_per_m_K2_s": {"300 K": 19, "600 K": 26, "900 K": 23}, "doping_at_that_power_factor_per_cm3": {"300 K": 3e+20, "600 K": 5e+20, "900 K": 8e+20}, "seebeck_coefficient_at_that_power_factor_microvolt_per_K": {"300 K": -88, "600 K": -92, "900 K": -79}, "overlap_of_these_bands_eV": 0.09}, "structure": {"cell": {"a": 4.242, "c": 64.66}, "sites": [["Bi", "3a", 0, 0, 0], ["Bi", "3a", 0, 0, 0.2679], ["Ge", "3a", 0, 0, 0.4504], ["Ge", "3a", 0, 0, 0.5398], ["Ge", "3a", 0, 0, 0.7281], ["Te", "3a", 0, 0, 0.0831], ["Te", "3a", 0, 0, 0.185], ["Te", "3a", 0, 0, 0.3615], ["Te", "3a", 0, 0, 0.6343], ["Te", "3a", 0, 0, 0.8051], ["Te", "3a", 0, 0, 0.9067]], "relaxed_in": "r²SCAN+rVV10", "starting_structure": "a calculated one from the Materials Project"}, "ground_state": {"method": "r²SCAN+rVV10", "program": "dft", "energy_above_hull_meV_per_atom": 58, "magnetic_order": "none"}, "notes_on_the_results": {"notes": ["The bands are r²SCAN's, corrected by a fit to HSE06's own levels at 34 k-points. Near the edges the fit misses a point that is left out of it by about 5 meV, on average.", "The bands have an overlap of 0.09 eV, against an overlap of 0.09 eV in r²SCAN with spin–orbit coupling. A narrow gap or an overlap can change much with the method, and these results with it. HSE06 was made self-consistent on a thin k-mesh, which can widen a narrow gap by about 0.05 eV.", "The sums count the calculated bands' states within 1.2 eV of the band edges, with BoltzTraP2's limit on the Fermi function's argument (fd._FD_XMAX) set to 60. For the second set, our script finds the mean squared velocity at each energy in bins of 0.005 meV, on up to eight randomly shifted k-meshes.", "BoltzTraP2 interpolated the bands from 3,319 k-points that symmetry leaves distinct, and misses further points near the edges by about 1 meV. The crystal's lattice planes lie up to 21.6 Å apart, so each k-point near a band edge was put on a line of 16 across the zone, at right angles to those planes. As a check, the sums were repeated with lines of half as many, and with a Fourier series that is smoother from one line to the next, and on a coarser mesh of the interpolated bands, each time with other random shifts. That changes the given tables of Seebeck coefficients and conductivities by 4% or less, with a coefficient's size taken as at least 86 μV/K and at most 500. Any that it changes by over 5%, or doesn't give, is null, as is an axis's coefficient wherever its conductivity is. So is any mass or power factor that rests on one, or itself changes by over 10%, or whose best doping isn't settled.", "If the real crystal has a gap, even HSE06 may leave it too narrow or closed, since the structure was relaxed without one, which can move the bonds that set it.", "The undoped crystal's own electrons and holes change the coefficient by 10 μV/K or more up to 10²⁰ per cm³ at 300 K, up to 10²⁰ at 600 K and up to 10²¹ at 900 K, and the second set's often at heavier doping and lower temperature too. Those values hang on the overlap, and on giving electrons and holes the same relaxation time.", "The undoped values hang on the overlap, and the coefficient above all on the assumption that electrons and holes have the same relaxation time. At 300, 600 and 900 K the two sets disagree even in its sign, so the bands alone don't settle it.", "The highest power factor is sought among the dopings of 10¹⁷ to 10²¹ per cm³ that give the coefficient the carriers' own sign, and leave the Fermi level within 0.5 eV of the overlap. At 300, 600 and 900 K its coefficient is under 100 μV/K in size, so the carriers' own conduction of heat would leave a poor thermoelectric.", "The remaining notes are on the crystal's structure and ground state.", "Another structure of this formula, one built by analogy with a form of Ge₃As₂Te₆, in space group R-3m, lies 15 meV per atom below the crystal.", "The ground state's bands, in r²SCAN+rVV10, touch or overlap only slightly, and that functional can close a real gap."]}, "run_times": {"this_property": ["r²SCAN single point, 2 runs (11 atoms): 6 s (49 k-points) and 34 s (361 k-points) on 4 vCPUs (AMD EPYC).", "r²SCAN single point with band energies, 2 runs (11 atoms, 169 k-points): 16 s (bands at 83 k-points) and 46 s (bands at 267 k-points) on 16 vCPUs (AMD EPYC).", "r²SCAN single point with band energies, 2 runs (11 atoms, 169 k-points): 23 s (bands at 17 k-points) and 23 s (bands at 15 k-points) on 4 vCPUs (AMD EPYC).", "r²SCAN+SOC single point with band energies, 43 runs (11 atoms, 196 k-points): from 32 s (bands at 4 k-points) to 5.1 min (bands at 87 k-points) on 16 vCPUs, summing to 1.7 h.", "Gaussian-process model of a hybrid's correction to the bands, 3 runs: 3 to 5 s each on 4 vCPUs (AMD EPYC), summing to 13 s.", "HSE06+SOC single point with band energies, 3 runs (11 atoms, 16 k-points, light settings): from 2.5 min (bands at 9 k-points) to 4.3 min (bands at 12 k-points) on 32 vCPUs (AMD EPYC), summing to 9.5 min.", "BoltzTraP2, band interpolation and Boltzmann transport, 2 runs (11 atoms, 18 bands, 3,319 irreducible k-points): 3.6 min each on 16 vCPUs.", "BoltzTraP2, band interpolation and Boltzmann transport, 2 runs (11 atoms): 72 s (16 bands, 1,667 irreducible k-points) and 2.1 min (18 bands, 3,319 irreducible k-points) on 4 vCPUs (Intel Xeon).", "Together these used 35 vCPU-hours."]}}